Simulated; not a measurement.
{"formula": "C16H16CoN2O4", "space_group": "P-1", "property": "Bader charges", "method": {"name": "r²SCAN+rVV10, with Bader's analysis of the density", "program": "our DFT code", "known_error": "In our tests on over 100 crystals, our DFT code's and VASP's mean charges of an element differed by 0.01 e in the median, and by about 0.3 e at most, in perchlorates, where our DFT code's match a calculation with all the electrons."}, "notes": ["Sites are numbered by element in the order of the structure's list, and are given only where an element's atoms differ by 0.05 e or more.", "A Bader charge is not an oxidation state: in a salt it's usually smaller, and in an alloy it also counts how the atoms share the space.", "Our own script averages the atoms' charges, and gives any maximum of the density on a bond between two like atoms of a non-metal or metalloid to those atoms.", "The remaining notes are on the crystal's structure and ground state.", "Without a U, the gap in r²SCAN+rVV10 of a compound with moments on an open d shell can be several times too narrow.", "r²SCAN+rVV10 can choose the wrong magnetic order, or give one to a crystal that really has none."], "values": {"mean_charges_e": {"N": -1.32, "H": 0.06, "Co": 1.41, "C": 0.34, "O": -1.27}, "charges_of_unlike_sites_e": {"H1": 0.1, "H2": 0.07, "H3": 0.13, "H4": 0.11, "H5": 0.02, "H6": 0.11, "H7": 0.06, "H8": 0.09, "H9": 0.13, "H10": 0.03, "H11": 0.02, "H12": 0.03, "H13": 0.02, "H14": -0.01, "H15": 0.03, "H16": 0.01, "C1": -0.04, "C2": -0.05, "C3": 0.53, "C4": 0.53, "C5": -0.01, "C6": -0.01, "C7": 1.71, "C8": 0.53, "C9": -0.03, "C10": -0.02, "C11": 0.54, "C12": -0.02, "C13": 0.07, "C14": 1.67, "C15": 0.0, "C16": -0.02}, "mean_basin_volumes_Å3": {"N": 13.0, "H": 6.2, "Co": 9.8, "C": 9.2, "O": 15.6}}, "structure": {"cell": {"a": 7.815, "b": 9.339, "c": 10.459, "alpha": 110.61, "beta": 92.48, "gamma": 101.41}, "sites": [["N", "2i", 0.1417, 0.1723, 0.3247], ["N", "2i", 0.159, 0.7922, 0.9628], ["H", "2i", 0.0436, 0.9666, 0.6099], ["H", "2i", 0.0332, 0.3611, -0.0091], ["H", "2i", 0.0583, 0.7597, 0.3891], ["H", "2i", 0.0562, 0.5823, 0.2106], ["H", "2i", 0.2556, 0.2544, 0.7216], ["H", "2i", 0.325, 0.3293, 0.2765], ["H", "2i", 0.3293, 0.5531, 0.4919], ["H", "2i", 0.355, 0.7196, 0.6771], ["H", "2i", 0.3603, 0.9202, 0.8977], ["H", "2i", 0.3341, 0.0079, 0.6498], ["H", "2i", 0.354, 0.5832, 0.2027], ["H", "2i", 0.3673, 0.3883, 0.9738], ["H", "2i", 0.464, 0.123, 0.5702], ["H", "2i", 0.491, 0.5995, 0.3481], ["H", "2i", 0.5048, 0.2582, 0.9563], ["H", "2i", 0.4687, 0.5126, 0.818], ["Co", "2i", 0.1594, 0.9853, 0.1424], ["C", "2i", 0.037, 0.5276, 0.8073], ["C", "2i", 0.0299, 0.2687, 0.5416], ["C", "2i", 0.0369, 0.151, 0.4177], ["C", "2i", 0.0487, 0.6514, 0.931], ["C", "2i", 0.1378, 0.4188, 0.5744], ["C", "2i", 0.144, 0.547, 0.7077], ["C", "2i", 0.2294, 0.1603, 0.9388], ["C", "2i", 0.2433, 0.316, 0.3544], ["C", "2i", 0.2444, 0.4402, 0.4756], ["C", "2i", 0.2618, 0.6926, 0.7434], ["C", "2i", 0.2658, 0.8094, 0.8699], ["C", "2i", 0.3818, 0.2702, 0.9114], ["C", "2i", 0.3887, 0.2601, 0.763], ["C", "2i", 0.397, 0.9181, 0.2695], ["C", "2i", 0.4409, 0.1106, 0.6686], ["C", "2i", 0.4895, 0.5935, 0.242], ["O", "2i", 0.0968, 0.0986, 0.8493], ["O", "2i", 0.243, 0.1455, 0.0539], ["O", "2i", 0.245, 0.8354, 0.2596], ["O", "2i", 0.4193, 0.0271, 0.2216]], "relaxed_in": "r²SCAN+rVV10", "starting_structure": "a measured one from the Crystallography Open Database"}, "ground_state": {"method": "r²SCAN+rVV10", "program": "our DFT code", "energy_above_hull_meV_per_atom": 158, "magnetic_order": "antiferromagnetic"}, "notes_on_the_results": {"notes": ["The remaining notes are on the crystal's structure and ground state.", "Its volume ends 5% smaller than in the measured structure from which it began. The calculation leaves out thermal and zero-point expansion."]}, "run_times": {"this_property": ["Our DFT code, r²SCAN+rVV10 single point with Bader charges (156 atoms, 32 k-points, spin-polarised): 9.0 min on 16 vCPUs (AMD EPYC)."]}}